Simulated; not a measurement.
{"step": "SiH3SiH2SiH2* → SiH3SiH2* + SiH2*", "face": "NiSi₂(111)", "about": "Part of a network of reactions for the thermal atomic layer deposition of NiSi2 on itself. The slab was cut from the crystal at rev-vdW-DF2's lattice (a = 5.437 Å), and is 10.9 Å thick, with its lowest 50% of atoms held and Si outermost. In rev-vdW-DF2 it had the lowest surface energy of 18 endings of 9 low-index faces that aren't polar, each in its smallest cell, at chemical potentials midway between those of the film's equilibria with its two neighbouring solids. In rev-vdW-DF2's tests of this slab with Cl, CO and an adatom, a finer k-mesh than the energies' moved an energy of adsorption by up to 0.02 eV (2.5%), a wider cell (where the site was the same) by 0.009 eV (1.1%), and more held layers by 0.01 eV (1.2%), where the percentages are of those energies' mean size.", "method": "Plane-wave PAW DFT in our DFT code. rev-vdW-DF2 made the structures and vibrations, from starts that learned potentials proposed, and r²SCAN+rVV10, optB88-vdW and RPBE are single points on those structures. optB88-vdW is close kin to rev-vdW-DF2, so their agreement shows little, and RPBE has no dispersion, so it binds large fragments too weakly. A star marks what is adsorbed. Each fragment is alone in its cell on a clean face, where a film that grows is crowded and rough. Energies are electronic, with no zero-point energy unless they say so. The slab is Ni36Si72, with its lowest 54 atoms held, in a cell of 1.15 nm² by 30 Å, with a dipole correction. Its k-mesh is 2×2 shifted for structures and 3×3 shifted for energies, which are extrapolated from a Gaussian smearing of 0.2 eV. Each energy had a search for lower electronic states. rev-vdW-DF2's also tested for a magnet, and the other methods have spin only where it found one. Wavenumbers are with the slab held still, so by the reduced mass the stretch of a bond to one of its atoms is too low, by up to about half where that atom is much the lighter. Reactants and products are each at their lowest found, and apart, from runs that aren't among those timed here. Atoms count as bonded within 1.22 times the sum of their covalent radii plus 0.1 Å, and hollows of different stacking aren't told apart.", "search": "The learned potential PET-MAD began 18 scans and 40 guesses with the bonds half made, and refined the lowest, which it also tried at 24 other places. Another learned potential climbed from 32 copies of the lowest tops. DFT tried 3 of the lowest paths, and a lower one may exist. Moves between sites and conformers are taken to be faster than the step. One calculator jumped between all these structures, which is the likely cause of any warning on its trajectory's energy.", "known_errors": ["Against 15 barriers of small molecules on Ru, Rh, Ir and NiAl, derived from measurements (three are those of functionals that match molecular beams, one of them RPBE), the mean absolute error was 0.41 eV (46% of the mean size) in rev-vdW-DF2, 0.50 (55%) in r²SCAN+rVV10, 0.35 (39%) in optB88-vdW and 0.16 (18%) in RPBE. On average rev-vdW-DF2 put the 7 from the gas 0.56 eV (77%) too low, the 5 splittings on the surface 0.29 eV (31%) too low and the 3 recombinations 0.28 eV (22%) too high. In rev-vdW-DF2, 29 differences between them of over 0.2 eV (0.87 on average) were 58% off, and 86% had the right sign. So rev-vdW-DF2 missed our pass mark (0.2 eV and 25%, with differences under 50% off and 85% right in sign). RPBE met it. Trends between faces are barely tested. No measured case had a halogen, a precursor or a large ligand, or was on Mo or a silicide.", "A random 162 steps were searched again on PET-MAD alone, about three times as hard and from another seed. In rev-vdW-DF2 its top was over 0.1 eV lower (about 14% of a typical barrier) in 24, and that much higher in 11. Only 10 of the lower ones were converged saddles that lead to the products, and those were at most 0.5 eV lower.", "As a test of the program alone, VASP made r²SCAN+rVV10 single points on the same structures for 1099 steps of smaller fragments without spin. Its barriers differed from our DFT code's by a mean 0.004 eV (0.6% of their mean size), and by at most 0.03."], "outcome": "The top is a saddle that was converged on DFT's forces, with a negative curvature along its mode. DFT relaxations from its two sides gave the structures before and after it. Those could stop at 0.05 eV/Å, so either may be a shelf and no true minimum.", "top_above_the_reactants_eV": {"rev-vdW-DF2": 0.68, "r²SCAN+rVV10": 0.74, "optB88-vdW": 0.81, "RPBE": 0.66, "range": "0.15 eV, 21% of their mean size (0.13 eV without RPBE)"}, "reaction_energy_eV": {"rev-vdW-DF2": -0.24, "r²SCAN+rVV10": -0.32, "optB88-vdW": -0.16, "RPBE": -0.17, "range": "0.16 eV, 72% of their mean size (0.16 eV without RPBE)", "signs": "agree"}, "rates": {"about": "By transition-state theory, at kT/h over the highest in free energy of the top and the two sides, with no tunnelling, diffusion or count of equivalent paths. Where two fragments meet, a constant is per site, and is to be multiplied by both coverages. The adsorbate's atoms vibrate harmonically on a rigid slab, with imaginary modes and those under 50 cm⁻¹ raised to that, which understates the entropy of what is loosely bound.", "°C": [200, 300, 400], "forward": {"rev-vdW-DF2_zero_point_change_to_the_top_eV": -0.03, "rev-vdW-DF2_prefactor_over_the_top_at_300_°C_per_s": "1.8e+12", "log10_rate_constant_per_s": {"rev-vdW-DF2": [5.3, 6.5, 7.4], "r²SCAN+rVV10": [4.7, 6.0, 7.0], "optB88-vdW": [3.9, 5.4, 6.4], "RPBE": [5.5, 6.7, 7.6], "range": [1.6, 1.3, 1.2], "range_without_RPBE": [1.4, 1.1, 1.0]}}, "backward": {"rev-vdW-DF2_zero_point_change_to_the_top_eV": -0.01, "rev-vdW-DF2_prefactor_over_the_top_at_300_°C_per_s": "2.5e+12", "log10_rate_constant_per_s": {"rev-vdW-DF2": [2.7, 4.4, 5.6], "r²SCAN+rVV10": [1.2, 3.2, 4.6], "optB88-vdW": [2.2, 4.0, 5.3], "RPBE": [3.7, 5.2, 6.3], "range": [2.5, 2.0, 1.7], "range_without_RPBE": [1.5, 1.2, 1.0]}}}, "in_rev-vdW-DF2": {"apart": {"SiH3SiH2SiH2*": "Si to 1 Si", "SiH2*": "Si to 1 Ni and 2 Si", "SiH3SiH2*": "Si to 1 Si"}, "along_the_path": {"before": {"eV_against_the_top_on_the_structures_mesh": -0.16, "parting_Si1–Si4_Å": 2.38, "bonded": "Si to 1 Ni and 2 Si"}, "top": {"eV_against_the_top_on_the_structures_mesh": 0.0, "parting_Si1–Si4_Å": 2.53, "bonded": "Si to 1 Ni and 2 Si; Si to 1 Si"}, "after": {"eV_against_the_top_on_the_structures_mesh": -0.94, "parting_Si1–Si4_Å": 3.78, "bonded": "Si to 1 Ni and 2 Si; Si to 1 Si"}}, "at_the_top": {"bonds_to_the_slab_Å": {"Si1–Ni(s)": [2.31], "Si1–Si(s)": [2.59, 2.64], "Si4–Si(s)": [2.75]}, "own_bonds_Å": {"Si1–H2": 1.51, "Si1–H3": 1.5, "Si1–Si4": 2.53, "Si4–H5": 1.5, "Si4–H6": 1.5, "Si4–Si7": 2.37, "Si7–H8": 1.5, "Si7–H9": 1.49, "Si7–H10": 1.49}, "bader_charge_e": 0.13, "bader_charges_e": {"Si1": 1.39, "Si4": 1.2, "Si7": 1.95}, "work_function_eV": {"clean": 4.74, "with_it": 4.62}, "d_band_centre_of_the_bonded_atoms_when_clean_eV": -2.67, "largest_move_of_a_slab_atom_Å": 0.1, "wavenumbers_cm-1": "84i 37 54 75 112 126 143 233 271 319 393 394 448 462 570 634 657 675 813 832 848 912 914 2042 2089 2092 2115 2139 2156 2163", "structure_Å": "Si1 0.00 0.00 1.63; H2 0.14 -1.43 2.07; H3 0.70 0.92 2.58; Si4 -2.29 0.14 2.70; H5 -3.05 1.40 2.42; H6 -3.23 -1.03 2.75; Si7 -1.34 0.33 4.85; H8 -2.39 0.22 5.91; H9 -0.66 1.65 4.97; H10 -0.33 -0.76 5.07; Ni(s) -0.05 0.53 -0.63; Si(s) -2.04 -0.54 0.05; Si(s) 1.97 -0.58 0.04"}}, "run_times": ["a search for a fragment's poses with the learned potential PET-MAD (118 atoms): 439 s on 16 vCPUs (AMD EPYC).", "a search for a step's saddles with the learned potential PET-MAD (118 atoms): 3,759 s on 16 vCPUs (AMD EPYC).", "rev-vdW-DF2 search for a saddle and its ends in our DFT code, with the learned potential PET-MAD choosing the steps, 2 runs (118 atoms): 583 to 777 s each on 16 vCPUs (AMD EPYC).", "rev-vdW-DF2 relaxation of a slab in our DFT code (108 atoms): 33 s on 16 vCPUs (AMD EPYC).", "rev-vdW-DF2 single point on a slab in our DFT code, with a search for lower electronic states, 3 runs (108 to 118 atoms): 26 to 923 s each on 16 vCPUs (AMD EPYC, Intel Xeon).", "r²SCAN+rVV10 single point on a slab in our DFT code, with a search for lower electronic states, 2 runs (108 to 118 atoms): 154 to 310 s each on 16 vCPUs (AMD EPYC, Intel Xeon).", "optB88-vdW single point on a slab in our DFT code, with a search for lower electronic states, 2 runs (108 to 118 atoms): 47 to 53 s each on 16 vCPUs (AMD EPYC).", "RPBE single point on a slab in our DFT code, with a search for lower electronic states, 2 runs (108 to 118 atoms): 34 to 48 s each on 16 vCPUs (AMD EPYC).", "searches for saddles and their ends with a learned potential, and not DFT (118 atoms): 9 s on one shared H100.", "rev-vdW-DF2 force constants of an adsorbate by finite differences in our DFT code, 2 runs (118 atoms): 424 to 623 s each on 16 vCPUs (AMD EPYC)."]}